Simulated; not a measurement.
{"formula": "C16H17ClN4OS", "space_group": "P-1", "property": "electric field gradients and quadrupole couplings", "method": {"name": "r²SCAN+rVV10", "program": "dft", "known_error": "In our tests on 74 crystals, 83 quadrupole couplings of various elements lay typically 10% from the measured ones, and within 25% four times in five, though small ones can be far off."}, "notes": ["The gradients are for atoms at rest. Vzz is the tensor's principal value of largest size. A coupling is the size of eQVzz/h, for the isotope's tabulated quadrupole moment Q (Stone, IAEA, INDC(NDS)-0833, 2021). A site's number counts its element's sites in the structure's order.", "Our tests had no ²H, and no ¹⁴N in a molecule. Where water or a CH₃, NH₃ or NH₄ group turns, a measured coupling is an average, and can be far smaller.", "The remaining notes are on the crystal's structure and ground state.", "In a crystal of molecules, the gap in r²SCAN+rVV10 was typically 35 to 45% narrower than by G₀W₀ in our tests."], "caution": "Some of these results are doubtful; see the notes after them.", "values": {"sites": {"C1": {"Vzz_1e21_V_per_m2": -3.45, "asymmetry": 0.04}, "C2": {"Vzz_1e21_V_per_m2": 3.57, "asymmetry": 0.31}, "C3": {"Vzz_1e21_V_per_m2": 1.48, "asymmetry": 0.22}, "C4": {"Vzz_1e21_V_per_m2": 0.7, "asymmetry": 0.77}, "C5": {"Vzz_1e21_V_per_m2": -2.58, "asymmetry": 0.97}, "C6": {"Vzz_1e21_V_per_m2": 3.73, "asymmetry": 0.15}, "C7": {"Vzz_1e21_V_per_m2": 2.23, "asymmetry": 0.59}, "C8": {"Vzz_1e21_V_per_m2": -0.69, "asymmetry": 0.54}, "C9": {"Vzz_1e21_V_per_m2": 2.42, "asymmetry": 0.1}, "C10": {"Vzz_1e21_V_per_m2": 3.01, "asymmetry": 0.72}, "C11": {"Vzz_1e21_V_per_m2": 0.63, "asymmetry": 0.94}, "C12": {"Vzz_1e21_V_per_m2": 3.88, "asymmetry": 0.18}, "C13": {"Vzz_1e21_V_per_m2": 2.89, "asymmetry": 0.14}, "C14": {"Vzz_1e21_V_per_m2": -3.65, "asymmetry": 0.71}, "C15": {"Vzz_1e21_V_per_m2": 2.92, "asymmetry": 0.3}, "C16": {"Vzz_1e21_V_per_m2": 3.13, "asymmetry": 0.02}, "H1": {"Vzz_1e21_V_per_m2": 2.65, "asymmetry": 0.03, "isotope": "2H", "quadrupole_coupling_size_MHz": 0.183, "highest_NQR_line_MHz": 0.139}, "H2": {"Vzz_1e21_V_per_m2": 2.64, "asymmetry": 0.02, "isotope": "2H", "quadrupole_coupling_size_MHz": 0.182, "highest_NQR_line_MHz": 0.137}, "H3": {"Vzz_1e21_V_per_m2": 2.7, "asymmetry": 0.07, "isotope": "2H", "quadrupole_coupling_size_MHz": 0.186, "highest_NQR_line_MHz": 0.143}, "H4": {"Vzz_1e21_V_per_m2": 2.74, "asymmetry": 0.02, "isotope": "2H", "quadrupole_coupling_size_MHz": 0.189, "highest_NQR_line_MHz": 0.143}, "H5": {"Vzz_1e21_V_per_m2": 2.7, "asymmetry": 0.02, "isotope": "2H", "quadrupole_coupling_size_MHz": 0.187, "highest_NQR_line_MHz": 0.141}, "H6": {"Vzz_1e21_V_per_m2": 2.92, "asymmetry": 0.08, "isotope": "2H", "quadrupole_coupling_size_MHz": 0.202, "highest_NQR_line_MHz": 0.155}, "H7": {"Vzz_1e21_V_per_m2": 2.72, "asymmetry": 0.02, "isotope": "2H", "quadrupole_coupling_size_MHz": 0.188, "highest_NQR_line_MHz": 0.142}, "H8": {"Vzz_1e21_V_per_m2": 2.53, "asymmetry": 0.01, "isotope": "2H", "quadrupole_coupling_size_MHz": 0.175, "highest_NQR_line_MHz": 0.132}, "H9": {"Vzz_1e21_V_per_m2": 2.69, "asymmetry": 0.07, "isotope": "2H", "quadrupole_coupling_size_MHz": 0.186, "highest_NQR_line_MHz": 0.142}, "H10": {"Vzz_1e21_V_per_m2": 2.75, "asymmetry": 0.02, "isotope": "2H", "quadrupole_coupling_size_MHz": 0.19, "highest_NQR_line_MHz": 0.143}, "H11": {"Vzz_1e21_V_per_m2": 2.72, "asymmetry": 0.07, "isotope": "2H", "quadrupole_coupling_size_MHz": 0.188, "highest_NQR_line_MHz": 0.145}, "H12": {"Vzz_1e21_V_per_m2": 2.77, "asymmetry": 0.06, "isotope": "2H", "quadrupole_coupling_size_MHz": 0.192, "highest_NQR_line_MHz": 0.147}, "H13": {"Vzz_1e21_V_per_m2": 2.78, "asymmetry": 0.06, "isotope": "2H", "quadrupole_coupling_size_MHz": 0.192, "highest_NQR_line_MHz": 0.147}, "H14": {"Vzz_1e21_V_per_m2": 2.73, "asymmetry": 0.02, "isotope": "2H", "quadrupole_coupling_size_MHz": 0.188, "highest_NQR_line_MHz": 0.142}, "H15": {"Vzz_1e21_V_per_m2": 2.86, "asymmetry": 0.04, "isotope": "2H", "quadrupole_coupling_size_MHz": 0.198, "highest_NQR_line_MHz": 0.15}, "H16": {"Vzz_1e21_V_per_m2": 2.6, "asymmetry": 0.19, "isotope": "2H", "quadrupole_coupling_size_MHz": 0.18, "highest_NQR_line_MHz": 0.143}, "H17": {"Vzz_1e21_V_per_m2": 2.59, "asymmetry": 0.07, "isotope": "2H", "quadrupole_coupling_size_MHz": 0.179, "highest_NQR_line_MHz": 0.137}, "O": {"Vzz_1e21_V_per_m2": -12.4, "asymmetry": 0.78, "isotope": "17O", "quadrupole_coupling_size_MHz": 7.7, "highest_NQR_line_MHz": 2.11}, "N1": {"Vzz_1e21_V_per_m2": -7.69, "asymmetry": 0.37, "isotope": "14N", "quadrupole_coupling_size_MHz": 3.8, "highest_NQR_line_MHz": 3.2}, "N2": {"Vzz_1e21_V_per_m2": -7.77, "asymmetry": 0.33, "isotope": "14N", "quadrupole_coupling_size_MHz": 3.84, "highest_NQR_line_MHz": 3.2}, "N3": {"Vzz_1e21_V_per_m2": -1.99, "asymmetry": 0.83, "isotope": "14N", "quadrupole_coupling_size_MHz": 0.983, "highest_NQR_line_MHz": 0.94}, "N4": {"Vzz_1e21_V_per_m2": -4.85, "asymmetry": 0.59, "isotope": "14N", "quadrupole_coupling_size_MHz": 2.4, "highest_NQR_line_MHz": 2.15}, "S": {"Vzz_1e21_V_per_m2": 19.1, "asymmetry": 0.85, "isotope": "33S", "quadrupole_coupling_size_MHz": 32.1, "highest_NQR_line_MHz": 17.9}, "Cl": {"Vzz_1e21_V_per_m2": 34.4, "asymmetry": 0.11, "Vzz_axis": "towards a neighbouring C", "isotope": "35Cl", "quadrupole_coupling_size_MHz": 68.0, "highest_NQR_line_MHz": 34.1}}}, "structure": {"cell": {"a": 7.411, "b": 9.587, "c": 11.54, "alpha": 100.19, "beta": 90.51, "gamma": 100.37}, "sites": [["C", "2i", 0.0195, 0.1625, 0.4236], ["C", "2i", 0.0374, 0.6685, 0.3961], ["C", "2i", 0.0663, 0.2912, 0.5068], ["C", "2i", 0.1109, 0.2188, 0.9814], ["C", "2i", 0.1815, 0.5339, 0.6775], ["C", "2i", 0.1861, 0.1897, 0.096], ["C", "2i", 0.2162, 0.7542, 0.3744], ["C", "2i", 0.2235, 0.3532, 0.9452], ["C", "2i", 0.2408, 0.787, 0.2617], ["C", "2i", 0.2411, 0.3796, 0.4967], ["C", "2i", 0.2432, 0.4827, 0.0458], ["C", "2i", 0.3216, 0.4486, 0.1569], ["C", "2i", 0.3614, 0.7926, 0.4581], ["C", "2i", 0.4109, 0.8564, 0.2347], ["C", "2i", 0.4402, 0.1092, 0.6849], ["C", "2i", 0.4672, 0.1418, 0.573], ["H", "2i", 0.032, 0.7677, 0.0069], ["H", "2i", 0.069, 0.3434, 0.2033], ["H", "2i", 0.0982, 0.102, 0.1283], ["H", "2i", 0.11, 0.1242, 0.9126], ["H", "2i", 0.1091, 0.5122, 0.0649], ["H", "2i", 0.1277, 0.7583, 0.1971], ["H", "2i", 0.1597, 0.3776, 0.8673], ["H", "2i", 0.2495, 0.3038, 0.269], ["H", "2i", 0.3241, 0.1655, 0.0876], ["H", "2i", 0.3303, 0.5771, 0.0218], ["H", "2i", 0.3288, 0.5365, 0.2317], ["H", "2i", 0.3073, 0.056, 0.7078], ["H", "2i", 0.3424, 0.7708, 0.5467], ["H", "2i", 0.3599, 0.3321, 0.9209], ["H", "2i", 0.3537, 0.1128, 0.5083], ["H", "2i", 0.42, 0.5565, 0.584], ["H", "2i", 0.4575, 0.4201, 0.1452], ["O", "2i", 0.3473, 0.3567, 0.4149], ["N", "2i", 0.0069, 0.9421, 0.6471], ["N", "2i", 0.0174, 0.4498, 0.6855], ["N", "2i", 0.1998, 0.3206, 0.1893], ["N", "2i", 0.2907, 0.4952, 0.5864], ["S", "2i", 0.2534, 0.6871, 0.7757], ["Cl", "2i", 0.4385, 0.8988, 0.0946]], "relaxed_in": "r²SCAN+rVV10", "starting_structure": "a measured one from the Crystallography Open Database"}, "ground_state": {"method": "r²SCAN+rVV10", "program": "dft", "energy_above_hull_meV_per_atom": 212, "magnetic_order": "none"}, "notes_on_the_results": {"notes": ["By Löwdin's projections, Cl's p orbital along the axis of Vzz holds 1.28 electrons, and the two across it 1.94 each on average. These counts move charge from anions to cations, so they compare only between sites with like neighbours, and to about 0.03 electron. In our tests such counts followed large changes of a gradient, but not always those of about 10%.", "Where the asymmetry is near 1, Vzz's sign and axis say little."]}, "run_times": {"this_property": ["r²SCAN+rVV10 single point with electric field gradients (80 atoms, 60 k-points): 54 s on 16 vCPUs (Intel Xeon).", "r²SCAN+rVV10 single point (80 atoms, 60 k-points): 99 s on 16 vCPUs (Intel Xeon).", "Together these used 41 vCPU-minutes."]}}